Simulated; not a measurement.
{"title": "Dissociative adsorption, on bare Ta(110): MoOCl₄ dissociates at its bond to Cl", "sort": "dissociative adsorption", "process": "Steps of this sort occur in chemical vapour and atomic layer deposition. These molecules and this surface are one of many combinations that were calculated for comparison, and need not be a working process.", "equation": "MoOCl₄ → MoOCl₃* + Cl*", "notation": "A star marks what is bound to the surface.", "surface": "bare Ta(110)", "molecules": ["MoOCl₄, tetrachlorooxomolybdenum"], "series": [{"series": "on several surfaces: MoOCl₄ dissociates at its bond to Cl", "what_changes": "the surface", "here": "bare Ta(110)"}, {"series": "on bare Ta(110): a precursor of Mo dissociates at its bond to Cl", "what_changes": "the rest of the precursor", "here": "MoOCl₄"}], "method": {"slab": "The slab was cut from the bulk crystal, with 4 atomic layers. The lowest 2 are held at the bulk's places. The cell has r²SCAN+rVV10's own lattice constants. For this record DFT relaxed all but the 32 held atoms of the slab's 64 (Ta₆₄), in a periodic cell of 11.41 by 11.41 Å at 109° (1.23 nm²) that is 27.5 Å high.", "dft": "Plane-wave PAW DFT in our DFT code, with a cutoff of 540 eV (around which the plane waves fade out), a 3×3 mesh of k-points shifted from Γ by 0.5 and 0.5 of a step, Gaussian smearing of 0.2 eV and a dipole correction. Each gas is one molecule in a box, at the same cutoff. Structures were converged on r²SCAN+rVV10's own forces, to 0.03 eV/Å unless a doubt says otherwise, by our optimiser, in which a learned potential only chooses the next point. Each energy is then a single point with a search for lower electronic states, magnetic ones included. The values in rev-vdW-DF2 and RPBE are such single points on r²SCAN+rVV10's structures, and not those methods' own minima or saddles. RPBE has no dispersion term, so can put a state that dispersion binds, as it does a large adsorbed molecule, far too high.", "search": "Paths were searched with the potential PET-MAD (PET-MAD-S 1.6, learned from r²SCAN without spin), with D3(BJ) added. From 8 choices of reacting atoms it relaxed 232 poses with the bonds half made, tried to climb from 36 of them to saddles, and drove the bonds from 20 other starts, and found 24 paths, repeats included. The choices were of these sorts: over one Ta atom; with the molecule's Mo brought to a Ta atom bonded to ten Ta, and its Cl to a Ta atom bonded to ten Ta; with only the ligand brought to a Ta atom bonded to ten Ta. A second learned potential made 141 further searches for saddles and relaxed 200 poses of the adsorbed gas. One of the lowest paths was then tried in DFT. A lower path, or another reaction altogether, may exist. Any barrier between the gas and the path's start wasn't searched for in DFT.", "zero_point_terms": "They are harmonic, from the vibrations of 8 atoms at and around the reacting bonds, with all the others held. Each is for r²SCAN+rVV10's own states, and needn't suit a method whose value is between others.", "warnings": "The optimiser's points go through the program's interface for dynamics, which can warn of a trajectory's energy whenever the search jumps to an unrelated structure. A real change of electronic state at a given structure shows against its single point, and is then listed as a doubt."}, "known_errors": ["This sort of step missed our check against measurements. Against 10 barriers from the gas to the dissociation of H₂, CH₄ and NH₃ on elemental metals, derived from experiments, r²SCAN+rVV10 was off by 0.34 eV on average (55% of their mean size), and too low in 9. Of 24 differences over 0.3 eV between those cases, r²SCAN+rVV10 had the right sign in 24, and was off by 0.26 eV (35%) on average. Most of the references are for a rigid face, where ours relaxes. That of H₂ on Ru is on the way in from the gas, where ours is a later saddle. No precursor was checked.", "In 97 random steps of this kind, searched with one potential, a second search with twice the tries found a path more than 0.1 eV lower, or one with no barrier, in 16, where barriers averaged 0.9 eV. Three slower ones hadn't ended, and neither search can find a mechanism that wasn't among its routes.", "On our structures, mostly of non-metals, VASP's single points repeated 133 of r²SCAN+rVV10's barriers to 0.008 eV on average (1% of their mean size), and 159 reaction energies to 0.012 eV (1%). A finer k-mesh moved such values by under 0.01 eV on average (under 1%), and by 0.17 eV at most.", "Energies are electronic ones, extrapolated to no smearing, with no zero-point, thermal or entropy terms and no spin–orbit coupling. They hold for this slab and coverage, and the slab's size wasn't varied for this case."], "doubts": ["Some of these results are doubtful; see the notes after them."], "reacting_bonds": {"site_and_mechanism": "with the molecule's Mo brought to a Ta atom bonded to ten Ta, and its Cl to a Ta atom bonded to ten Ta (as the search began, since a pair that it drew together doesn't meet on the path)", "bonds_to_break": ["Mo65–Cl67"], "pairs_that_the_search_drew_together": ["Mo65–Ta50", "Cl67–Ta62"]}, "outcome": "No barrier was found along this path. DFT followed it downhill to the reacted state. It starts 0.86 eV below the reactants apart, with the gas's nearest atom 3.9 Å from one of the surface's.", "values": [{"quantity": "barrier from the path's start to its end", "definition": "No saddle was found, in r²SCAN+rVV10. The other methods didn't test that.", "eV": {"r²SCAN+rVV10": 0.0}}, {"quantity": "reaction energy, with further reactions", "definition": "The energy of the path's end less that of the reactants apart. It's negative where the step releases energy. The product is the minimum in which this path ends, and may not be the lowest. It isn't that of the equation as written, since other bonds have changed too (in the path's end, Ta51–Mo65, Ta51–O66, Ta54–Mo65, Ta55–Mo65, Ta55–O66 and Ta56–O66 formed, and Mo65–O66 lengthened by over a fifth).", "eV": {"r²SCAN+rVV10": -9.43, "rev-vdW-DF2": -8.2, "RPBE": -6.05}, "agreement": "The slab's 2 methods with dispersion agree on the sign, and span 1.23 eV, or 13% of r²SCAN+rVV10's value. RPBE, without dispersion, has the same sign as r²SCAN+rVV10.", "zero_point_term_to_add_eV": {"r²SCAN+rVV10": 0.01}}], "states": {"about": "All of these are r²SCAN+rVV10's, unless a key names another method. An atom's number is its place in the cell, and a bonded neighbour is any atom within about 1.3 times the sum of the covalent radii, which at a saddle can be a mere contact. Energies count from the surface before the step, with any arriving gas far away. Where a molecule has no bound empty level, its LUMO is a state of its box. A d band's centre is taken from 10 eV below the Fermi level to 5 eV above. The dipole is the whole cell's, and is positive where its positive end is on top.", "in_order": [{"state": "the surface before the step", "is": "a minimum", "bonded_neighbours_Å": {"Ta50": "10 Ta at 2.78 to 3.30", "Ta62": "10 Ta at 2.78 to 3.29"}, "bader_charges_e": {"Ta50": -0.13, "Ta62": -0.13}, "work_function_eV": 4.98, "d_band_centres_from_the_fermi_level_eV": {"Ta50": 0.65, "Ta62": 0.65}, "dipole_e_Å": 0.04}, {"state": "the arriving gas", "is": "a molecule of MoOCl₄", "lengths_Å": {"Mo65–Cl67": 2.29}, "bonded_neighbours_Å": {"Mo65": "O66 1.65, Cl70 2.29, Cl67 2.29, Cl69 2.29, Cl68 2.29", "Cl67": "Mo65 2.29"}, "bader_charges_e": {"Mo65": 2.39, "Cl67": -0.44}, "homo_lumo_gap_eV": {"r²SCAN+rVV10": 1.66}}, {"state": "the path's start", "is": "no minimum, but the point from which DFT's free relaxation began, as the potential's search placed it", "energy_eV": -0.86, "lengths_Å": {"Mo65–Cl67": 2.33, "Mo65–Ta50": 5.04, "Cl67–Ta62": 5.86}}, {"state": "the path's end", "is": "a minimum", "energy_eV": -9.43, "lengths_Å": {"Mo65–Cl67": 3.8, "Mo65–Ta50": 2.6, "Cl67–Ta62": 6.02}, "bonded_neighbours_Å": {"Ta50": "Mo65 2.60, 10 Ta at 2.80 to 3.41, Cl69 2.85", "Ta62": "Cl69 2.61, 10 Ta at 2.72 to 3.45", "Mo65": "O66 2.12, Cl68 2.32, Cl70 2.53, Cl69 2.55, Ta50 2.60, Ta55 2.65, Ta51 2.91, Ta54 3.11", "Cl67": "Ta53 2.51, Ta49 2.54, Ta54 2.61"}, "bader_charges_e": {"Ta50": 0.32, "Ta62": -0.02, "Mo65": 0.69, "Cl67": -0.7, "sum over the atoms from the gas": -3.26}, "work_function_eV": 4.99, "dipole_e_Å": 0.02, "other_bonds_since_the_reactants": "Ta49–Cl67, Ta50–Cl69, Ta51–Mo65, Ta51–O66, Ta51–Cl69, Ta53–Cl67, Ta54–Mo65, Ta54–Cl67 and 7 more formed, and Mo65–O66 lengthened by over a fifth"}]}, "structures": {"about": "Positions in Å of the reacting groups and the atoms that hold them, with the vacuum along +z. The slab is periodic in its plane, so two bonded atoms may be printed a cell apart. The minima and saddles are r²SCAN+rVV10's.", "the path's start": "Ta49 3.82 5.37 12.91; Ta50 2.85 8.07 12.95; Ta51 1.90 10.76 12.90; Ta53 6.67 5.37 12.90; Ta54 5.71 8.06 12.89; Ta55 4.76 10.76 12.90; Ta56 3.80 13.45 12.89; Ta59 7.60 10.76 12.89; Ta62 0.00 8.07 12.94; Mo65 3.12 8.75 17.93; O66 3.78 10.01 17.08; Cl67 4.00 6.80 17.03; Cl68 1.63 9.66 19.42; Cl69 1.20 8.24 16.63; Cl70 4.57 8.45 19.68", "the path's end": "Ta49 3.77 5.35 12.97; Ta50 2.82 8.05 12.92; Ta51 1.91 10.87 12.93; Ta53 6.75 5.30 12.93; Ta54 5.70 8.04 13.05; Ta55 4.89 10.76 12.82; Ta56 3.80 13.34 13.00; Ta59 7.70 10.76 12.96; Ta62 -0.06 8.03 12.92; Mo65 3.67 9.57 14.85; O66 3.44 11.57 14.19; Cl67 5.33 6.14 14.82; Cl68 3.80 8.33 16.81; Cl69 1.14 9.28 14.87; Cl70 6.20 9.76 14.92"}, "notes_on_the_results": {"doubts": ["Off the path, the search met a minimum at -8.98 eV in r²SCAN+rVV10, in which bonds have already changed (Ta50–O66, Ta51–Mo65, Ta51–O66, Ta55–O66, Ta62–Mo65 and Ta63–Mo65 formed, and Mo65–O66 lengthened by over a fifth). So there may be an easier way, and no value counts from it.", "By the path's end, Ta51–Mo65, Ta51–O66, Ta54–Mo65, Ta55–Mo65, Ta55–O66 and Ta56–O66 formed, and Mo65–O66 lengthened by over a fifth too. The equation doesn't show that, and the energies include it."]}, "run_times": ["search for the step's paths with the learned potential PET-MAD and D3(BJ) (70 atoms): 1,436 s on 16 vCPUs (AMD EPYC).", "first guesses at the step's saddles with the learned potential PET-MAD and D3(BJ) (70 atoms): 207 s on 16 vCPUs (AMD EPYC).", "searches for saddles and their ends with a learned potential, and not DFT, 3 runs (70 atoms): 13 to 88 s each on one shared H100.", "turning groups about their bonds, with no energies: 2 s on 4 vCPUs (AMD EPYC).", "relaxations with a learned potential, and not DFT, 2 runs (70 atoms): 39 to 42 s each on one shared H100.", "checks of the proposed structures with the learned potential PET-MAD and D3(BJ), 2 runs (70 atoms): 19 to 87 s each on 8 vCPUs (AMD EPYC, Intel Xeon).", "r²SCAN+rVV10 relaxation in our DFT code, with the learned potential PET-MAD choosing the steps, 5 runs (64 to 70 atoms): 307 to 877 s each on 16 vCPUs (AMD EPYC, Intel Xeon).", "r²SCAN+rVV10 single point in our DFT code, with a search for lower electronic states (64 atoms): 1,742 s on 16 vCPUs (AMD EPYC).", "r²SCAN+rVV10 relaxation of a molecule in our DFT code, with the learned potential PET-MAD choosing the steps (6 atoms): 42 s on 8 vCPUs (Intel Xeon).", "r²SCAN+rVV10 single point of a molecule in our DFT code, with a search for lower electronic states (6 atoms): 60 s on 8 vCPUs (AMD EPYC).", "r²SCAN+rVV10 search for saddles and their ends in our DFT code, with the learned potential PET-MAD choosing the steps (70 atoms): 7,086 s on 16 vCPUs (AMD EPYC).", "a run of our DFT code that needed more memory, 6 runs (70 atoms): 833 to 1,739 s each on 16 vCPUs (AMD EPYC, Intel Xeon, Intel Xeon Platinum 8488C).", "r²SCAN+rVV10 single point in our DFT code, with a search for lower electronic states, 8 runs (70 atoms): 944 to 2,350 s each on 32 vCPUs (AMD EPYC, AMD EPYC 9755, Intel Xeon).", "r²SCAN+rVV10 search for saddles and their ends in our DFT code, with the learned potential PET-MAD choosing the steps (70 atoms): 35,609 s on 32 vCPUs (Intel Xeon).", "search for the lowest product with the learned potential PET-MAD and D3(BJ) (70 atoms): 254 s on 16 vCPUs (AMD EPYC).", "rev-vdW-DF2 single point of a molecule in our DFT code, with a search for lower electronic states (6 atoms): 39 s on 8 vCPUs (AMD EPYC).", "RPBE single point of a molecule in our DFT code, with a search for lower electronic states (6 atoms): 21 s on 8 vCPUs (AMD EPYC).", "rev-vdW-DF2 single point in our DFT code, with a search for lower electronic states (64 atoms): 1,050 s on 16 vCPUs (AMD EPYC).", "RPBE single point in our DFT code, with a search for lower electronic states (64 atoms): 1,297 s on 16 vCPUs (AMD EPYC).", "rev-vdW-DF2 single points on 2 structures in our DFT code, with a search for lower electronic states (70 atoms): 3,207 s on 16 vCPUs (Intel Xeon).", "RPBE single points on 2 structures in our DFT code, with a search for lower electronic states (70 atoms): 2,354 s on 16 vCPUs (AMD EPYC).", "r²SCAN+rVV10 force constants by finite differences in our DFT code, 3 runs (64 to 70 atoms): 945 to 4,823 s each on 16 vCPUs (AMD EPYC, Intel Xeon).", "r²SCAN+rVV10 force constants by finite differences in our DFT code (6 atoms): 194 s on 8 vCPUs (AMD EPYC)."]}